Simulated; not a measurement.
{"formula": "Sm2Ir3Ge5", "space_group": "Ibam", "property": "relaxed structure and formation energy", "method": {"name": "r²SCAN", "program": "our DFT code", "known_error": "On compounds of trivalent lanthanides with 4f in the core in our tests, it missed measured volumes by 1.5% and five formation enthalpies by 0.1 eV per atom on average. Its competing phases and elements may have used any of our builds. Put on one zero, their energies agreed within 0.13 meV per atom in nine of ten, but about one magnetic run in fifty ended in another state."}, "notes": ["A learned potential took the relaxation's first steps, and DFT finished it. No distortion of lower symmetry was looked for, except any that an order of spins or orbitals brings, so the crystal may be unstable against one.", "The values with spin–orbit coupling rest on a further run, with no atom moved. All the others leave it out. The coupling's change in the states at the Fermi level is from a coarse mesh of k-points, which in our tests left it up to 0.06 per eV per atom off.", "The hull is built from a list of measured and predicted phases of these elements, in the same method. Most of those were relaxed by a learned potential and then loosely by DFT, which in a few left the potential's cell as it was.", "The states at the Fermi level are averaged over about 0.1 eV.", "A label such as Ir1 counts that element's sites, in the structure's order.", "The formation energy is relative to rhombohedral Sm, fcc Ir and diamond Ge.", "Our list of phases has no other structure of this formula, so none was compared.", "Sm is calculated as trivalent, with its 4f electrons held in the core, so their moment and levels are left out. Its PAW file is pslibrary's, regenerated with an added f projector that was set by agreement with VASP.", "Holding 4f in the core leaves false steps in formation energy from one lanthanide to the next. The energy above the hull mostly cancels these steps. A frozen 4f shell overstates the lanthanides' contraction.", "Its values with spin–orbit coupling are our DFT code's without it, plus the changes that VASP finds in r²SCAN, since our DFT code can't add it with our PAW files that hold 4f electrons in the core."], "structure": {"cell": {"a": 10.188, "b": 11.82, "c": 6.054}, "sites": [["Sm", "8j", 0.2275, 0.3672, 0], ["Ir", "4a", 0, 0, 0.25], ["Ir", "8j", 0.1107, 0.6414, 0], ["Ge", "4b", 0.5, 0, 0.25], ["Ge", "8g", 0, 0.2249, 0.25], ["Ge", "8j", 0.16, 0.0997, 0]], "relaxed_in": "r²SCAN", "before_relaxation": {"source": "a calculated one from the Materials Project", "space_group": "Ibam", "cell": {"a": 10.204, "b": 11.829, "c": 6.055}, "sites": [["Sm", "8j", 0.227, 0.3675, 0], ["Ir", "4a", 0, 0, 0.25], ["Ir", "8j", 0.1109, 0.6413, 0], ["Ge", "4b", 0.5, 0, 0.25], ["Ge", "8g", 0, 0.2246, 0.25], ["Ge", "8j", 0.1596, 0.1, 0]]}}, "values": {"formation_energy_eV_per_atom": -0.813, "energy_above_hull_meV_per_atom": 0, "band_gap_eV": 0.0, "states_at_fermi_level_per_eV_per_atom": 0.34, "unenhanced_sommerfeld_coefficient_mJ_per_K2_per_mol_of_atoms": 0.81, "density_g_per_cm3": 11.3, "volume_Å3_per_atom": 18.23, "magnetic_order_without_4f_moments": "none", "formation_energy_with_spin_orbit_eV_per_atom": -0.807, "band_gap_with_spin_orbit_eV": 0.0, "states_at_fermi_level_with_spin_orbit_per_eV_per_atom": 0.33, "dimensions_of_bonding": 3, "is_polar": false, "nearest_neighbours_Å": {"Ir–Ge": 2.39, "Sm–Ge": 2.98}, "neighbours": {"Sm": "10 Ge at 2.98 to 3.34 Å and 7 Ir at 3.14 to 3.53 Å", "Ir1": "6 Ge (4 at 2.52 and 2 at 2.66 Å) and 2 Ir at 3.03 Å", "Ir2": "5 Ge (1 at 2.39, 2 at 2.46 and 2 at 2.52 Å) and 5 Sm (1 at 3.14, 2 at 3.25 and 2 at 3.45 Å)", "Ge1": "4 Ir at 2.52 Å, 2 Ge at 3.03 Å and 4 Sm at 3.18 Å", "Ge2": "3 Ir (2 at 2.46 and 1 at 2.66 Å), 2 Ge at 2.67 Å and 4 Sm (2 at 3.24 and 2 at 3.34 Å) [3 more Ge at 3.03 to 3.25 Å]", "Ge3": "3 Ir (1 at 2.39 and 2 at 2.52 Å), 2 Ge at 2.67 Å and 4 Sm (1 at 2.98, 1 at 3.24 and 2 at 3.26 Å)"}, "lowest_mixture_of_other_formulas": [{"formula": "SmIrGe2", "space_group": "Immm", "share_of_atoms": 0.48, "formation_energy_eV_per_atom": -0.886, "structure_is_from": "the Materials Project"}, {"formula": "SmIr2Ge2", "space_group": "P4/nmm", "share_of_atoms": 0.3, "formation_energy_eV_per_atom": -0.858, "structure_is_from": "the Materials Project"}, {"formula": "SmIr3Ge7", "space_group": "R-3c", "share_of_atoms": 0.22, "formation_energy_eV_per_atom": -0.487, "structure_is_by_analogy": true}], "energy_above_that_mixture_meV_per_atom": -23}, "notes_on_the_results": {"notes": ["The relaxed crystal is itself among the listed phases, one from the Materials Project, and the Materials Project or the COD lists a sample in its space group.", "No lower state came from starting with parallel or opposed spins."]}, "run_times": {"relaxation_and_ground_state": ["The learned potential PET-OMat, first guess at the structure, which DFT may not use (20 atoms): 9 s on 4 vCPUs (AMD EPYC).", "Our DFT code, r²SCAN single point, 2 runs (20 atoms): 21 s (96 k-points, light settings) and 32 s (32 k-points, spin-polarised) on 4 vCPUs (AMD EPYC).", "Our DFT code, r²SCAN single point, 10 runs: from 10 s (20 atoms, 144 k-points, light settings) to 81 s (40 atoms, 72 k-points, spin-polarised, light settings) on 16 vCPUs (AMD EPYC), summing to 4.2 min.", "Our DFT code, r²SCAN relaxation (20 atoms, 96 k-points, 5 steps): 22 s on 16 vCPUs (AMD EPYC).", "Our DFT code, r²SCAN single point with band energies (20 atoms, 144 k-points, bands at 122 k-points): 33 s on 16 vCPUs (AMD EPYC)."]}}